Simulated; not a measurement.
{"material": "amorphous SiO₂/largely crystalline HfO₂ with an oxide layer of 75% Pb and 25% Ce", "family": "dipole layers between amorphous silica and largely crystalline hafnia", "design": {"dopant": "Pb", "codopant": "Ce", "share": 25}, "added_cations_1e14_per_cm2": {"Ce": 1.81, "Pb": 5.44}, "method": "Learned potentials made this structure. NEP89 quenched the two films, and PET-MAD relaxed them, and then, with every mass set to 25 u, melted the middle of the stack at 5000 K, held it at 3200 K for 4.5 ps, cooled it to 1400 K in 9 ps and then to 100 K, and relaxed it. r²SCAN at 500 eV (PAW, Γ point, dipole correction) then relaxed it for up to 12 steps, towards 0.12 eV/Å. Atoms tagged 0 stayed where the potentials put them, and those tagged 2 moved as one body. The undoped stacks' and crystalline oxides' values were calculated beforehand in the DFT code, with the same PAW files. A threshold shift is the vacuum step of a blank, which is the same stack with a layer of HfO₂, less this stack's.", "check_against_measurements": "This method missed its check: for six elements, differences between mean shifts were 0.32 V off, where 0.25 was allowed and predicting no change gives 0.44. That supports a large change's direction, and not its size. The other quantities are unchecked. No measured shift was compared for Ce. No measured shift was compared for Pb.", "limits": "There is no silicon channel, gate metal or fixed charge, and the layer was put at the interface by hand. The potentials have no explicit long-range electrostatics. PET-MAD's energies favour large dipoles more than r²SCAN's do, so it probably exaggerates differences between layers. The slab's free faces can set its gap. The melt's height is fixed by an assumed volume for each oxide, which the added thickness mostly repeats.", "note": "This is one small glass. Its step scatters from glass to glass by 0.6 to 1.2 V, depending on the layer, so only the mean of many is a prediction. A state's shares are as the DFT code divides it among the atoms, and another division would give other shares.", "zero_of_the_shifts": "The blank only adds HfO₂ to HfO₂, which should shift nothing, yet its vacuum step lies 0.26 ± 0.05 V from that of the stack with no layer, for an unknown cause. So the zero of these shifts is unsure by about that much, and those from the blank were mostly more negative than the measured ones.", "threshold_shift_of_all_cells_V": {"mean": -0.707, "standard_error": 0.065, "cells": 122, "mean_from_the_stack_with_no_layer": -0.448}, "r2SCAN": {"vacuum_step_hafnia_less_silica_eV": -1.124, "slab_gap_eV": 2.021, "highest_filled_state_shares": {"O": 0.72, "Si": 0.03, "Hf": 0.01, "Pb": 0.24, "Ce": 0.01}, "lowest_empty_state_shares": {"O": 0.04, "Si": 0.0, "Hf": 0.0, "Pb": 0.0, "Ce": 0.96}, "threshold_shift_V": -0.172, "largest_force_left_eV_per_angstrom": 0.046, "dopants": {"Ce": {"effective_coordination_number": 3.51, "oxygen_bond_angstrom": 2.122, "share_of_its_oxygens_on_Si": 0.11, "share_of_its_oxygens_on_Hf": 0.67}, "Pb": {"effective_coordination_number": 3.18, "oxygen_bond_angstrom": 2.326, "share_of_its_oxygens_on_Si": 0.41, "share_of_its_oxygens_on_Hf": 0.53}}, "Si_O_Si_bridges": 43, "oxygens_on_one_Si": 10, "O_O_bonds": 0}, "structure_from_the_learned_potentials": {"cell_angstrom": [10.5, 10.5, 30.0], "elements": "O O Si O O O O Si O O O Si O O O Si O Si Si O O O O O O O Si O Si Si O O O Si O O Si O Si O Si O O O O Si O O Si O Si O O O O Si O O Si O O Si Si O O Si Si O Si Si O O O O Hf O O O O O O O O O Hf Hf O Hf Hf O O Hf O Hf O O O Hf O Hf Hf O O O O O O Hf Hf O O O Hf Hf O O Hf O Hf O O Hf O O O Hf O O O O Hf Hf O Hf O O O Hf O O O O Hf Hf O O Pb Pb Pb O O Ce O O O Ce Pb O O O Pb Pb", "tags": "100010011000011001001011001001101010111110011001111100111000010011110011221211122212221211122112112121212221221112121211222212211112221121112121111111111111111111", "positions_angstrom": [[6.339, 9.104, 10.057], [10.329, 9.98, 5.616], [3.38, 1.358, 6.319], [6.757, 5.049, 8.513], [0.896, 9.216, 10.01], [6.169, 8.656, 5.816], [4.841, 9.188, 7.998], [3.599, 7.739, 13.033], [4.572, 4.146, 12.9], [3.032, 5.545, 5.391], [8.821, 7.913, 5.692], [7.364, 7.682, 6.359], [7.902, 3.769, 6.544], [8.204, 7.328, 10.525], [6.596, 10.227, 13.603], [0.332, 0.782, 6.434], [10.494, 8.426, 7.724], [4.209, 2.086, 9.281], [10.331, 9.633, 8.814], [9.469, 2.91, 8.54], [9.231, 4.278, 10.962], [4.723, 3.605, 9.14], [5.342, 5.512, 10.696], [5.338, 0.941, 9.58], [10.488, 4.592, 6.836], [1.016, 7.548, 5.425], [10.216, 3.525, 9.892], [3.54, 8.05, 6.053], [9.413, 3.357, 6.98], [5.47, 5.37, 12.303], [2.303, 2.732, 12.74], [0.295, 0.471, 8.038], [0.493, 2.355, 10.734], [10.304, 8.426, 6.094], [7.073, 5.053, 12.592], [1.853, 0.997, 5.999], [2.215, 9.421, 10.965], [6.865, 3.37, 10.617], [5.069, 0.072, 13.787], [4.29, 8.484, 16.929], [1.889, 1.87, 11.43], [9.912, 2.078, 6.112], [6.963, 6.157, 6.056], [4.602, 1.435, 13.004], [0.806, 4.619, 9.319], [3.625, 4.202, 6.157], [1.872, 6.428, 7.556], [4.054, 9.278, 13.427], [7.701, 8.39, 9.472], [3.625, 9.589, 10.204], [5.972, 4.394, 9.737], [1.854, 0.279, 11.786], [3.558, 1.579, 7.926], [3.666, 2.724, 5.468], [2.302, 0.318, 16.348], [5.034, 9.838, 9.454], [5.689, 2.387, 17.108], [4.324, 0.111, 5.852], [2.386, 6.914, 6.073], [5.187, 4.408, 6.524], [7.48, 7.823, 7.959], [10.07, 8.737, 14.438], [4.714, 9.126, 6.397], [2.556, 3.998, 7.38], [9.802, 7.103, 14.259], [7.89, 3.781, 11.842], [3.796, 2.806, 13.441], [3.072, 2.105, 10.387], [6.7, 4.818, 6.902], [1.29, 4.928, 7.792], [8.229, 2.608, 12.832], [8.816, 9.64, 9.358], [6.4, 5.775, 24.545], [1.15, 8.529, 22.784], [4.693, 0.579, 20.41], [1.141, 5.802, 22.593], [1.127, 9.152, 14.464], [4.318, 4.098, 19.24], [9.445, 7.018, 20.124], [4.654, 8.531, 22.772], [4.652, 0.556, 22.587], [6.4, 0.525, 24.54], [1.191, 10.035, 18.64], [2.897, 5.777, 24.539], [9.902, 9.649, 23.082], [8.148, 1.812, 24.177], [2.815, 4.969, 20.97], [8.149, 7.061, 24.174], [1.255, 0.344, 20.477], [2.984, 1.75, 20.594], [6.868, 7.326, 16.061], [4.65, 1.814, 24.171], [4.648, 3.28, 22.782], [4.818, 5.735, 20.427], [3.599, 2.83, 15.026], [9.9, 8.214, 24.609], [4.29, 5.52, 16.528], [7.941, 8.601, 20.36], [6.398, 8.216, 24.596], [2.363, 3.371, 19.493], [4.649, 7.066, 24.166], [4.892, 6.817, 12.745], [6.397, 2.966, 24.606], [6.432, 5.535, 18.622], [1.146, 3.277, 22.781], [9.897, 5.772, 24.545], [8.156, 8.526, 22.784], [5.4, 6.821, 17.322], [9.895, 4.396, 23.074], [9.896, 2.964, 24.602], [6.137, 1.913, 20.009], [9.831, 4.589, 21.016], [8.076, 5.424, 20.285], [2.896, 4.397, 23.074], [6.4, 9.819, 20.918], [2.903, 8.216, 24.596], [2.837, 9.124, 15.477], [9.903, 0.524, 24.553], [6.147, 3.419, 18.67], [8.129, 3.65, 19.158], [2.897, 2.965, 24.601], [2.903, 9.648, 23.07], [8.155, 0.55, 22.596], [4.651, 5.801, 22.589], [1.546, 7.609, 19.58], [1.148, 1.812, 24.173], [2.904, 0.524, 24.538], [1.88, 7.998, 16.961], [4.31, 7.246, 19.205], [8.602, 0.79, 18.712], [3.91, 1.628, 16.619], [6.4, 4.397, 23.076], [8.146, 3.273, 22.782], [1.146, 7.063, 24.173], [9.842, 9.904, 20.927], [0.525, 2.059, 19.767], [8.147, 5.8, 22.592], [0.875, 5.993, 20.469], [1.148, 4.844, 18.933], [2.989, 9.675, 20.829], [1.145, 0.554, 22.592], [9.453, 9.21, 15.894], [6.406, 9.649, 23.071], [3.022, 8.764, 18.62], [2.95, 7.211, 14.396], [4.15, 0.081, 18.562], [0.49, 1.326, 17.264], [8.056, 0.416, 12.068], [9.974, 7.226, 11.826], [9.439, 9.295, 13.028], [6.369, 4.488, 21.007], [8.583, 1.749, 20.314], [4.61, 0.143, 15.34], [8.015, 8.617, 18.432], [6.753, 7.045, 20.655], [10.257, 8.092, 17.946], [8.406, 5.78, 15.463], [2.49, 2.614, 17.673], [9.764, 6.392, 17.146], [2.471, 8.055, 11.858], [7.234, 9.603, 16.422], [2.226, 5.597, 15.971]]}, "structure_after_r2SCAN": {"cell_angstrom": [10.5, 10.5, 30.0], "elements": "O O Si O O O O Si O O O Si O O O Si O Si Si O O O O O O O Si O Si Si O O O Si O O Si O Si O Si O O O O Si O O Si O Si O O O O Si O O Si O O Si Si O O Si Si O Si Si O O O O Hf O O O O O O O O O Hf Hf O Hf Hf O O Hf O Hf O O O Hf O Hf Hf O O O O O O Hf Hf O O O Hf Hf O O Hf O Hf O O Hf O O O Hf O O O O Hf Hf O Hf O O O Hf O O O O Hf Hf O O Pb Pb Pb O O Ce O O O Ce Pb O O O Pb Pb", "tags": "100010011000011001001011001001101010111110011001111100111000010011110011221211122212221211122112112121212221221112121211222212211112221121112121111111111111111111", "positions_angstrom": [[6.319, 9.118, 10.049], [10.329, 9.98, 5.616], [3.38, 1.358, 6.319], [6.757, 5.049, 8.513], [0.87, 9.251, 10.038], [6.169, 8.656, 5.816], [4.841, 9.188, 7.998], [3.606, 8.002, 13.114], [4.461, 4.385, 12.861], [3.032, 5.545, 5.391], [8.821, 7.913, 5.692], [7.364, 7.682, 6.359], [7.902, 3.769, 6.544], [8.214, 7.389, 10.542], [6.551, 10.614, 13.793], [0.332, 0.782, 6.434], [10.494, 8.426, 7.724], [4.181, 2.102, 9.289], [10.331, 9.633, 8.814], [9.469, 2.91, 8.54], [9.173, 4.37, 10.92], [4.723, 3.605, 9.14], [5.292, 5.636, 10.648], [5.303, 0.956, 9.612], [10.488, 4.592, 6.836], [1.016, 7.548, 5.425], [10.17, 3.583, 9.889], [3.54, 8.05, 6.053], [9.413, 3.357, 6.98], [5.41, 5.566, 12.268], [2.224, 2.89, 12.691], [0.295, 0.471, 8.038], [0.419, 2.414, 10.75], [10.304, 8.426, 6.094], [7.01, 5.228, 12.565], [1.853, 0.997, 5.999], [2.194, 9.513, 10.978], [6.793, 3.471, 10.679], [4.992, 0.387, 13.839], [4.061, 9.026, 17.018], [1.837, 1.971, 11.415], [9.912, 2.078, 6.112], [6.963, 6.157, 6.056], [4.551, 1.72, 13.006], [0.792, 4.642, 9.315], [3.625, 4.202, 6.157], [1.872, 6.428, 7.556], [4.097, 9.558, 13.378], [7.692, 8.422, 9.466], [3.583, 9.625, 10.172], [5.924, 4.461, 9.744], [1.836, 0.383, 11.772], [3.558, 1.579, 7.926], [3.666, 2.724, 5.468], [2.105, 0.726, 16.405], [5.012, 9.852, 9.453], [5.443, 2.889, 17.199], [4.324, 0.111, 5.852], [2.386, 6.914, 6.073], [5.187, 4.408, 6.524], [7.48, 7.823, 7.959], [9.907, 9.187, 14.48], [4.714, 9.126, 6.397], [2.556, 3.998, 7.38], [9.588, 7.561, 14.388], [7.844, 3.945, 11.852], [3.69, 3.062, 13.426], [3.003, 2.18, 10.345], [6.7, 4.818, 6.902], [1.29, 4.928, 7.792], [8.197, 2.79, 12.864], [8.806, 9.666, 9.334], [6.157, 6.41, 24.607], [0.907, 9.164, 22.846], [4.486, 1.161, 20.465], [0.899, 6.436, 22.655], [0.984, 9.522, 14.459], [4.09, 4.688, 19.3], [9.219, 7.627, 20.196], [4.411, 9.166, 22.835], [4.41, 1.191, 22.65], [6.158, 1.16, 24.602], [0.953, 10.599, 18.707], [2.655, 6.411, 24.601], [9.66, 10.284, 23.144], [7.905, 2.447, 24.24], [2.565, 5.544, 21.026], [7.906, 7.696, 24.237], [1.037, 0.941, 20.541], [2.767, 2.329, 20.629], [6.683, 7.947, 16.198], [4.407, 2.449, 24.233], [4.406, 3.914, 22.844], [4.577, 6.319, 20.499], [3.458, 3.148, 15.004], [9.657, 8.849, 24.672], [4.144, 6.046, 16.651], [7.734, 9.212, 20.46], [6.155, 8.851, 24.659], [2.159, 3.926, 19.5], [4.407, 7.701, 24.228], [4.844, 7.013, 12.756], [6.155, 3.601, 24.668], [6.209, 6.124, 18.71], [0.903, 3.912, 22.844], [9.654, 6.407, 24.607], [7.913, 9.161, 22.846], [5.195, 7.405, 17.424], [9.652, 5.031, 23.137], [9.654, 3.599, 24.664], [5.911, 2.508, 20.061], [9.59, 5.183, 21.061], [7.826, 6.044, 20.328], [2.654, 5.032, 23.137], [6.169, 10.426, 20.98], [2.66, 8.85, 24.658], [2.672, 9.547, 15.499], [9.66, 1.158, 24.616], [5.896, 3.995, 18.716], [7.878, 4.257, 19.208], [2.654, 3.6, 24.664], [2.66, 10.283, 23.133], [7.912, 1.185, 22.659], [4.408, 6.436, 22.651], [1.292, 8.177, 19.626], [0.905, 2.447, 24.236], [2.661, 1.159, 24.601], [1.671, 8.479, 17.012], [4.076, 7.828, 19.288], [8.416, 1.468, 18.697], [3.722, 2.038, 16.676], [6.157, 5.032, 23.138], [7.903, 3.907, 22.844], [0.904, 7.698, 24.236], [9.608, 10.533, 20.982], [0.318, 2.648, 19.81], [7.904, 6.435, 22.655], [0.648, 6.543, 20.515], [0.963, 5.422, 18.952], [2.756, 10.269, 20.883], [0.902, 1.189, 22.655], [9.315, 9.768, 15.906], [6.164, 10.284, 23.133], [2.789, 9.33, 18.676], [2.945, 7.605, 14.516], [3.937, 0.646, 18.61], [0.29, 1.83, 17.254], [7.876, 0.674, 12.065], [9.883, 7.525, 11.963], [9.31, 9.668, 13.026], [6.137, 5.093, 21.073], [8.4, 2.395, 20.322], [4.403, 0.522, 15.345], [7.869, 9.296, 18.535], [6.527, 7.663, 20.699], [10.038, 8.662, 18.028], [8.152, 6.341, 15.61], [2.322, 3.119, 17.688], [9.479, 6.935, 17.281], [2.448, 8.213, 11.946], [7.1, 10.228, 16.468], [2.044, 6.107, 16.181]]}, "run_times": ["melt and quench of 2 cells with the learned potential PET-MAD, 64 runs (162 atoms): 2,190 to 7,304 s each on 4 vCPUs (AMD EPYC, Intel Xeon).", "r²SCAN relaxation, 128 runs (162 atoms): 320 to 14,587 s each on 16 vCPUs (AMD EPYC, Intel Xeon).", "HSE06 single point, 3 runs (162 atoms): 591 to 923 s each on 16 vCPUs (AMD EPYC)."]}